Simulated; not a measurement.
{"title": "The residual resistivity of AuAl2 (fluorite) with vacancies on sites of Au, 5.8 for each 100 of all its sites, which is 17% of its Au sites", "composition, at.%": {"Al": 70.8, "Au": 29.2}, "the perfect crystal": "AuAl2 (fluorite), Fm-3m (225)", "series": ["The residual resistivity of AuAl2 (fluorite) with vacancies on sites of Au", "The residual resistivity of AuAl2 (fluorite) with defects, about 6 for each 100 of all the crystal's sites", "The residual resistivity of aluminides with vacancies on sites of the other element, about 6 for each 100 of all the crystal's sites"], "method": "The Kubo–Greenwood formula, summed by our own script on the levels and velocities of plane-wave PAW DFT in VASP 6.6.1, in r²SCAN, PBEsol and LDA, all on structures that PBEsol relaxed at 400 eV on 2×2×2 k-points. Each method has one self-consistent run on each cell, on 8 other inequivalent k-points, at 400 eV, with a Gaussian smearing of 0.1 eV and the PBE PAW datasets Al and Au. The runs have no spin, and no moments were tried. A periodic cell conducts perfectly by itself, so each one's conductivity, as a mean over directions, was summed with an added scattering rate η of 0.1 to 0.5 eV (a Lorentzian's half width), and fitted to 1/(ρ + aη) + cη. The result is the cells' mean ρ, and the extrapolation is our own. The atoms are at rest, so it leaves out phonons, as well as grain boundaries, surfaces, spin–orbit coupling and localisation beyond the cell.", "structures found by": "Three supercells of different shapes each had 138 Al and 69 Au sites. In each, 12 random Au atoms were taken out. Each cell was shaken and relaxed on the learned potential PET-MAD, and PBEsol then relaxed its atoms and its cell. The disorder is frozen in, and wasn't annealed. We didn't calculate whether the crystal would hold so much, or would hold it in this form, so a real film may instead have other defects, clusters or a second phase.", "our tests": "We compared about 680 of our results with about 3 defects for each 100 sites, in PBEsol, with the dilute limit by another method and program, which they needn't match exactly. In hosts with ample carriers, about 530 defects with no spin gave a median of 0.99 times that limit, with four fifths between 0.78 and 1.22 times, and all between 0.3 and 2.5. Another 70 weak scatterers, whose limit is under 5 µΩ·cm, gave 0.8 to 2.3 times, and 34 that were run with spin 0.2 to 1.9. In semimetals and other hosts with few carriers, 46 gave 0.1 to 3.3 times. That leaves out the cases that we call unresolved and ten whose guests lay in another place, and no larger amount was compared. The functionals share these errors, so their spread is no bound on them.", "lab check": "This method narrowly passed its lab check on crystals. r²SCAN (or PBEsol, for three with moments) was off by a factor of 1.32 on average, where our limit for passing is 1.35, against the measured residual resistivities of 21 crystals with 2 to 26% of vacancies or solutes. It gave 0.6 to 1.3 times the measured value, but 3.5 times for one nitride whose perfect crystal is unstable. It put in the right order all ten pairs that differ only in amount, and whose measured values differ by over 20%. None had interstitials or exchanged atoms, and none was of NiAl, TiN, Ru, Mo, Rh or Ir.", "doubts": ["Spin–orbit coupling, which these values lack, raised the resistivity of a lone defect of their sort by 37% in our other runs.", "Some of these results are doubtful; see the notes after them."], "results": {"r²SCAN": {"the residual resistivity, in µΩ·cm": 26.7, "the same from each cell alone, µΩ·cm": [29.5, 26.2, 24.3], "the same from η of 0.2 to 0.6 eV, µΩ·cm": 28.7, "the same for the perfect crystal, which should give zero, µΩ·cm": 0.5, "states at the Fermi level, per eV and atom": 0.29, "the perfect crystal's states there": 0.32}, "PBEsol": {"the residual resistivity, in µΩ·cm": 24.7, "the same from each cell alone, µΩ·cm": [27.4, 24.0, 22.6], "the same from η of 0.2 to 0.6 eV, µΩ·cm": 26.6, "the same for the perfect crystal, which should give zero, µΩ·cm": 0.4, "states at the Fermi level, per eV and atom": 0.31, "the perfect crystal's states there": 0.33}, "LDA": {"the residual resistivity, in µΩ·cm": 24.8, "the same from each cell alone, µΩ·cm": [27.4, 24.2, 22.7], "the same from η of 0.2 to 0.6 eV, µΩ·cm": 26.7, "the same for the perfect crystal, which should give zero, µΩ·cm": 0.4, "states at the Fermi level, per eV and atom": 0.31, "the perfect crystal's states there": 0.33}}, "the methods' range, as % of their mean": 8, "the resistivity over the number of defects for each 100 of all the sites, µΩ·cm": {"r²SCAN": 4.6, "PBEsol": 4.3, "LDA": 4.3}, "each element's rough share of the states at the Fermi level within the atoms' spheres, in r²SCAN, %": {"Al": 45, "Au": 55}, "the relaxed cells, in PBEsol": {"density, g/cm³": 6.94, "the perfect crystal's density, g/cm³": 7.71, "swelling over the perfect crystal with as many sites, % by volume (unsure by 0.5 points or more)": -4.0, "the largest principal strain of any cell against the perfect crystal, at equal volumes, % (unsure by up to 2 points)": 1.2, "rms move of the atoms from their sites, Å": 0.2, "shortest and typical distance from an atom of the first element to the nearest of the second, Å": {"Au–Au": [3.91, 4.09], "Au–Al": [2.5, 2.56], "Al–Al": [2.58, 2.83]}}, "the first cell": {"vectors, Å": [[5.987, -8.926, 8.991], [-11.791, -8.829, -3.024], [8.79, -8.859, -11.793]], "atoms, Å": [["Al", 1.47, -16.34, -10.12], ["Al", 4.37, -13.37, -7.36], ["Al", 4.52, -13.16, -10.45], ["Al", 7.18, -10.09, -7.46], ["Al", 7.08, -10.44, -10.38], ["Al", -1.75, -16.09, -10.47], ["Al", 1.56, -18.94, -7.43], ["Al", 4.45, -16.24, -4.35], ["Al", 4.26, -16.36, -7.41], ["Al", 7.4, -13.28, -4.37], ["Al", 7.31, -13.35, -7.34], ["Al", -1.4, -18.88, -7.27], ["Al", -1.61, -19.1, -10.26], ["Al", 0.94, -16.42, -6.97], ["Al", 4.48, -19.24, -4.36], ["Al", 7.41, -16.27, -1.38], ["Al", 7.42, -16.27, -4.34], ["Al", 10.29, -13.31, -1.39], ["Al", 10.34, -13.27, -4.31], ["Al", 1.39, -19.11, -4.47], ["Al", 7.41, -19.3, -1.38], ["Al", 4.52, -7.66, -7.65], ["Al", 10.38, -16.34, -1.38], ["Al", 1.65, -22.36, -1.53], ["Al", 1.62, -22.22, -4.36], ["Al", 4.43, -19.28, -1.36], ["Al", -1.55, -13.38, -10.4], ["Al", 1.42, -10.37, -7.35], ["Al", -2.01, -15.88, -7.08], ["Al", 1.5, -13.26, -4.35], ["Al", 1.43, -13.33, -7.36], ["Al", 4.56, -10.15, -4.23], ["Al", 4.4, -10.39, -7.39], ["Al", -4.83, -16.6, -6.95], ["Al", -4.72, -16.01, -10.18], ["Al", -1.52, -13.26, -7.37], ["Al", 1.51, -16.26, -4.27], ["Al", 4.53, -13.22, -1.31], ["Al", 4.39, -13.33, -4.38], ["Al", 7.22, -9.87, -1.75], ["Al", 7.38, -10.41, -4.45], ["Al", -1.12, -16.51, -4.66], ["Al", 1.52, -19.3, -1.37], ["Al", 4.47, -16.27, 1.58], ["Al", 4.46, -16.27, -1.38], ["Al", 7.41, -13.29, 1.53], ["Al", 7.35, -13.16, -1.24], ["Al", -1.42, -19.21, -1.48], ["Al", -1.33, -19.26, -4.43], ["Al", 1.49, -16.21, -1.41], ["Al", 7.46, -16.34, 1.61], ["Al", -7.29, -13.29, -7.53], ["Al", 10.56, -13.62, 1.76], ["Al", -4.44, -10.32, -7.45], ["Al", -4.32, -13.74, -7.25], ["Al", -1.7, -10.57, -4.2], ["Al", -1.51, -10.37, -7.39], ["Al", 1.43, -7.44, -4.41], ["Al", -1.67, -13.62, -4.62], ["Al", 1.31, -10.45, -1.27], ["Al", 1.48, -10.36, -4.37], ["Al", 4.7, -7.56, -1.67], ["Al", 4.58, -7.16, -4.79], ["Al", -4.17, -12.96, -4.14], ["Al", -1.43, -16.29, -1.46], ["Al", 1.43, -13.21, 1.49], ["Al", 1.38, -13.23, -1.33], ["Al", 4.6, -10.47, 1.45], ["Al", 4.69, -10.42, -1.36], ["Al", -4.32, -16.26, -1.53], ["Al", -3.93, -15.82, -4.58], ["Al", -1.58, -13.01, -1.65], ["Al", 1.55, -16.28, 1.59], ["Al", 4.49, -13.37, 4.57], ["Al", 4.61, -13.28, 1.49], ["Al", 7.45, -10.4, 4.53], ["Al", 7.42, -10.48, 1.35], ["Al", -1.43, -16.24, 1.53], ["Al", 1.51, -4.45, -4.41], ["Al", -7.37, -10.36, -4.5], ["Al", -1.36, -19.28, 1.57], ["Al", -4.44, -7.32, -4.43], ["Al", -4.47, -10.29, -4.53], ["Al", -1.53, -7.44, -1.39], ["Al", -1.47, -7.39, -4.4], ["Al", 1.51, -4.5, -1.5], ["Al", -4.41, -13.32, -1.45], ["Al", -1.08, -10.55, 1.28], ["Al", -1.64, -10.29, -1.28], ["Al", 1.56, -7.38, 1.49], ["Al", 1.55, -7.44, -1.47], ["Al", -7.3, -13.27, -1.51], ["Al", -7.35, -13.34, -4.47], ["Al", -4.22, -10.6, -1.86], ["Al", -1.3, -13.29, 1.43], ["Al", 1.54, -10.38, 4.49], ["Al", 1.63, -10.4, 1.51], ["Al", 4.5, -7.44, 4.48], ["Al", 4.52, -7.4, 1.5], ["Al", -4.36, -13.25, 1.49], ["Al", -1.4, -16.29, 4.56], ["Al", -4.41, -4.41, -1.4], ["Al", 1.59, -13.36, 4.55], ["Al", 4.45, -10.44, 7.57], ["Al", 4.53, -10.4, 4.51], ["Al", -4.4, -16.29, 4.5], ["Al", -4.32, -16.25, 1.48], ["Al", -1.45, -13.28, 4.48], ["Al", -10.34, -10.29, -4.44], ["Al", -7.4, -7.36, -1.51], ["Al", -7.4, -10.3, -1.46], ["Al", 4.28, -16.53, -10.22], ["Al", -4.3, -7.59, -1.32], ["Al", 7.29, -13.29, -10.33], ["Al", -1.57, -4.32, -1.32], ["Al", -10.33, -10.29, -1.5], ["Al", -3.9, -10.17, 1.03], ["Al", 7.38, -16.25, -7.38], ["Al", -1.57, -7.61, 1.39], ["Al", 10.3, -13.2, -7.31], ["Al", 1.46, -4.44, 1.56], ["Al", 1.58, -19.05, -10.29], ["Al", -4.32, -13.23, 4.43], ["Al", 7.36, -19.26, -4.35], ["Al", -1.36, -10.37, 4.51], ["Al", 10.34, -16.26, -4.34], ["Al", 1.55, -7.44, 4.48], ["Al", 1.45, -22.11, -7.37], ["Al", -7.3, -13.19, 1.49], ["Al", 4.4, -19.1, -7.54], ["Al", 7.44, -22.27, -4.28], ["Al", 4.46, -10.22, -10.22], ["Al", 10.47, -19.39, -4.17], ["Al", 13.22, -16.33, -1.0], ["Al", 13.29, -16.29, -4.3], ["Al", 4.32, -22.19, -4.32], ["Al", -1.67, -16.11, -13.23], ["Al", 1.39, -13.36, -10.31], ["Au", -0.1, -17.64, -11.77], ["Au", 2.95, -14.87, -11.72], ["Au", -0.01, -20.51, -8.8], ["Au", 5.82, -14.86, -8.91], ["Au", 8.69, -11.74, -8.8], ["Au", 2.94, -20.57, -5.94], ["Au", 5.9, -17.71, -5.87], ["Au", 8.88, -14.77, -5.85], ["Au", 5.91, -20.79, -2.84], ["Au", 8.9, -17.82, -2.85], ["Au", 11.86, -14.82, -2.79], ["Au", -3.11, -17.5, -8.8], ["Au", -0.12, -14.88, -8.77], ["Au", 2.92, -11.85, -8.89], ["Au", 2.86, -14.86, -5.9], ["Au", 5.84, -11.81, -5.88], ["Au", 0.07, -20.8, -2.87], ["Au", 2.96, -17.78, -2.86], ["Au", 5.95, -14.73, -2.84], ["Au", 8.82, -11.74, -2.84], ["Au", 5.94, -17.79, 0.11], ["Au", 8.94, -14.84, 0.15], ["Au", -3.05, -11.93, -8.86], ["Au", -0.09, -11.86, -5.8], ["Au", 2.99, -8.88, -5.87], ["Au", -2.87, -17.71, -3.08], ["Au", -0.06, -14.71, -2.92], ["Au", 3.0, -11.77, -2.82], ["Au", 0.06, -17.74, 0.06], ["Au", 2.98, -14.73, 0.08], ["Au", 5.99, -14.82, 3.06], ["Au", 8.94, -11.88, 3.04], ["Au", -5.79, -11.95, -5.97], ["Au", -2.94, -8.86, -5.9], ["Au", -5.79, -14.79, -3.06], ["Au", -0.07, -8.95, -2.87], ["Au", 3.05, -6.01, -3.0], ["Au", -2.84, -14.7, -0.03], ["Au", 3.07, -8.91, -0.01], ["Au", -2.87, -17.76, 3.03], ["Au", 0.05, -14.78, 3.05], ["Au", 3.06, -11.89, 3.01], ["Au", 6.02, -8.94, 2.97], ["Au", 5.98, -11.89, 6.07], ["Au", -8.84, -11.82, -2.99], ["Au", -5.87, -8.87, -2.94], ["Au", -2.95, -5.91, -2.86], ["Au", -5.77, -11.68, -0.01], ["Au", 0.0, -5.95, 0.02], ["Au", -5.83, -14.75, 2.96], ["Au", -2.82, -11.72, 2.86], ["Au", 0.06, -8.91, 2.92], ["Au", 3.02, -5.89, 3.03], ["Au", -2.94, -14.78, 6.0], ["Au", 0.11, -11.88, 6.02], ["Au", 3.02, -8.95, 6.02], ["Au", 8.68, -8.84, -11.69]]}, "notes_on_the_results": {"doubts": ["In the relaxation up to 6 of a cell's atoms on sites moved by over 0.6 Å, so many of its defects may have changed their form, and the name says only how they began."]}, "run_times": ["relaxations with the learned potential PET-MAD, and not DFT, 4 runs (195 to 207 atoms): 21 to 66 s each on 4 vCPUs (Intel Xeon).", "PBEsol relaxation, in VASP, 5 runs (195 to 207 atoms): 376 to 3,503 s each on 32 vCPUs (AMD EPYC, Intel Xeon).", "r²SCAN single point with optical matrix elements, in VASP, 6 runs (195 to 207 atoms): 1,244 to 3,749 s each on 32 vCPUs (AMD EPYC, Intel Xeon).", "PBEsol single point with optical matrix elements, in VASP, 6 runs (195 to 207 atoms): 788 to 1,619 s each on 32 vCPUs (AMD EPYC).", "LDA single point with optical matrix elements, in VASP, 6 runs (195 to 207 atoms): 852 to 2,150 s each on 32 vCPUs (AMD EPYC, Intel Xeon)."]}